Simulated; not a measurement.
{"formula": "CdGa2Te4", "space_group": "I-4", "property": "second-order optical susceptibility", "method": {"name": "r²SCAN perturbation theory to third order, for the electrons at low frequency with the ions held, on the structure from r²SCAN+rVV10", "program": "The DFT code, with our own scripts for the figures over directions", "known_error": "In our tests on 17 crystals with gaps over 1.5 eV in r²SCAN, a main entry was typically 15% from the one measured with infrared light and at worst 3 times it, in NaNO₂, and small entries were far rougher."}, "notes": ["The response has local fields but no excitons, and keeps r²SCAN's own gap, which is about 1.6 eV on its k-mesh, though a mesh can miss the band edges.", "d is half of χ⁽²⁾, in Voigt's notation with x, y and z along a, b and c. Symmetry, and Kleinman's at low frequency, gives the entries that aren't listed, and all change sign in the inverted crystal.", "A powder's d is Kurtz and Perry's root mean square over orientations, which ignores phase matching. The largest d is a size, without its sign.", "Miller's ratio is the powder's d over the cube of the mean linear susceptibility.", "The values leave out spin–orbit coupling.", "The remaining notes are on the crystal's structure and ground state.", "The gap in r²SCAN+rVV10 is typically 20 to 30% too narrow, by our tests.", "With spin–orbit coupling a gap in r²SCAN+rVV10 is usually too narrow, so it needn't be nearer the real one than the gap without."], "structure": {"cell": {"a": 6.166, "c": 11.767}, "sites": [["Cd", "2a", 0, 0, 0], ["Ga", "2b", 0, 0, 0.5], ["Ga", "2c", 0, 0.5, 0.25], ["Te", "8g", 0.2238, 0.2481, 0.6386]], "relaxed_in": "r²SCAN+rVV10", "starting_structure": "a measured one from the Crystallography Open Database"}, "values": {"powder_d_pm_per_V": 80.5, "largest_d_with_pump_and_harmonic_polarised_alike_pm_per_V": 110, "light_polarised_for_that_d": "at θ = 55° from z and φ = −38° from x", "d_pm_per_V": {"d14": 92.6, "d31": -22.3}, "refractive_indices_for_light_polarised": {"across c": 2.94, "along c": 2.966}, "miller_ratio_pm_per_V": 0.177}, "measured": ["Measured: refractive index 3 (spectroscopic ellipsometry)."], "ground_state": {"method": "r²SCAN+rVV10", "program": "dft", "energy_above_hull_meV_per_atom": 0, "magnetic_order": "none"}, "run_times": {"this_property": ["r²SCAN DFPT Raman tensors and χ⁽²⁾ with their ground state (7 atoms, 4×4×4 k-mesh, 9×9×9 k-mesh for the density and further k-points of its own for the field's response): 12 min on 16 vCPUs (AMD EPYC)."]}}